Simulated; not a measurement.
{"formula": "SrFeNpO5", "space_group": "C2/c", "property": "effective masses", "method": {"name": "r²SCAN+U without spin–orbit coupling or phonons, as the bare bands' conductivity masses, averaged over each edge's carriers at 300 K", "program": "The DFT code and BoltzTraP2 26.3.1"}, "notes": ["A carrier's mass is the harmonic mean over directions.", "The distance to the next band is the least at one k-point, among the states within 0.1 eV of the edge.", "A density-of-states mass is that of one band with both spins which would hold as many carriers.", "The moments are held in their order, which a real crystal may have lost at 300 K. Another order, even of nearly the same energy, can halve or double a heavy mass.", "These masses can depend strongly on the U, and with the same U two codes differed by a quarter in one of our tests. Real carriers in such a crystal may hop as small polarons, which are left out.", "In reality an actinide's 5f bands are much changed by spin–orbit coupling and by correlation, which are left out, so the figures for any edge that is made of them are only a rough guide.", "Coordinates of k are in the reciprocal axes of the conventional cell.", "The remaining notes are on the crystal's structure and ground state.", "A partly filled 5f shell has several states in r²SCAN, and a calculation can end in one that is up to 0.1 eV per atom above the lowest, with another gap and another ranking of the magnetic orders.", "The ground state's moments on neptunium are the spins alone, without the orbital moments that spin–orbit coupling brings. The real moments on neptunium, and their order, may be quite different, or they may vanish.", "r²SCAN puts the filled 5f levels of neptunium too high and the empty ones too low, so the real gap may be much wider than r²SCAN's, as it was by 1.5 to 2 eV in our tests of three dioxides.", "With spin–orbit coupling a gap in r²SCAN+U is usually too narrow, so it needn't be nearer the real one than the gap without.", "r²SCAN+U can choose the wrong magnetic order, or give one to a crystal that really has none."], "caution": "Some of these results are doubtful; see the notes after them.", "values": {"electron_mass_mₑ": 2.4, "electron_masses_by_direction_mₑ": {"at 2° from c": 1.0, "along b": 6.4, "at 2° from the normal to the bc plane": 11}, "electron_density_of_states_mass_mₑ": 2.0, "effective_density_of_conduction_states_at_300_K_per_cm3": 7.1e+19, "conduction_bottom_at": "Γ", "distance_to_the_next_conduction_band_of_its_spin_eV": 0.08, "distance_to_the_conduction_bottom_of_the_other_spin_eV": 0.28, "hole_mass_mₑ": 9.9, "hole_masses_by_direction_mₑ": {"at 18° from [101]": 7.0, "along b": 8.6, "at 8° from [10−1]": 23}, "hole_density_of_states_mass_mₑ": 8.6, "effective_density_of_valence_states_at_300_K_per_cm3": 6.4e+20, "valence_top_at": "near k = (0.29, 0, −0.43)", "distance_to_the_next_valence_band_of_its_spin_eV": 0.0, "distance_to_the_valence_top_of_the_other_spin_eV": 0.87}, "structure": {"cell": {"a": 6.766, "b": 9.785, "c": 7.976, "beta": 112.91}, "sites": [["Sr", "4e", 0, 0.3242, 0.25], ["Fe", "4e", 0, 0.6834, 0.25], ["Np", "4a", 0, 0, 0], ["O", "4e", 0, 0.0713, 0.25], ["O", "8f", 0.0843, 0.1995, 0.5895], ["O", "8f", 0.1862, 0.459, 0.9165]], "relaxed_in": "r²SCAN+U (U = 2.5 eV on Fe)", "starting_structure": "a calculated one from the Alexandria database"}, "ground_state": {"method": "r²SCAN+U", "program": "dft", "energy_above_hull_meV_per_atom": 101, "magnetic_order": "ferromagnetic"}, "notes_on_the_results": {"notes": ["HSE06 puts the valence top at Γ, so the holes' masses may differ from these.", "The gap of these bands, 0.73 eV, is well under HSE06's, 1.38, so their edges may be other states than the real ones, or have other shapes."], "on_the_method": {"known_error": "We have no test on magnets or on bands as narrow as its holes', whose masses depend strongly on the functional and the U, and whose real carriers often hop as small polarons."}}, "run_times": {"this_property": ["r²SCAN+U single point with band energies, 6 runs (16 atoms, 192 k-points, spin-polarised): from 27 s (bands at 72 k-points) to 2.5 min (bands at 320 k-points) on 16 vCPUs, summing to 6.0 min.", "BoltzTraP2, band interpolation and Boltzmann transport (16 atoms, 9 bands, 597 irreducible k-points): 8 s on 4 vCPUs (Intel Xeon).", "Together these used 97 vCPU-minutes."]}}